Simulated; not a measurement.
{"formula": "CsLiCrTe3", "space_group": "P2_1/m", "property": "relaxed structure and formation energy", "method": {"name": "r²SCAN+rVV10", "program": "dft"}, "notes": ["A learned potential took the relaxation's first steps, and DFT finished it. No distortion of lower symmetry was looked for, except any that an order of spins or orbitals brings, so the crystal may be unstable against one.", "The values with spin–orbit coupling rest on a further run, with no atom moved and the spins started along c. All the others leave it out.", "The hull is built from a list of measured and predicted phases of these elements, in the same method. Most of those were relaxed by a learned potential and then loosely by DFT, which in a few left the potential's cell as it was.", "In our tests the cohesive energies of 22 transition metals missed by 0.4 eV per atom on average, and a compound carries its elements' errors in proportion.", "The states at the Fermi level are averaged over about 0.1 eV.", "A label such as Te1 counts that element's sites, in the structure's order.", "Our list of phases has no other structure of this formula, so none was compared.", "r²SCAN+rVV10 can give a metal moments that are too large, or that the real one lacks, and can choose the wrong order."], "caution": "Some of these results are doubtful; see the notes after them.", "structure": {"cell": {"a": 9.39, "b": 4.047, "c": 10.746, "beta": 113.93}, "sites": [["Cs", "2e", 0.0301, 0.25, 0.2794], ["Li", "2e", 0.5345, 0.25, 0.609], ["Cr", "2e", 0.4769, 0.25, 0.1506], ["Te", "2e", 0.3386, 0.25, 0.8731], ["Te", "2e", 0.6738, 0.25, 0.4215], ["Te", "2e", 0.7323, 0.25, 0.872]], "relaxed_in": "r²SCAN+rVV10", "before_relaxation": {"source": "a calculated one from the Alexandria database", "space_group": "P2_1/m", "cell": {"a": 9.534, "b": 4.099, "c": 10.779, "beta": 113.83}, "sites": [["Cs", "2e", 0.029, 0.25, 0.2766], ["Li", "2e", 0.5292, 0.25, 0.6073], ["Cr", "2e", 0.478, 0.25, 0.1551], ["Te", "2e", 0.3453, 0.25, 0.8764], ["Te", "2e", 0.6731, 0.25, 0.4222], ["Te", "2e", 0.7254, 0.25, 0.8699]]}}, "values": {"formation_energy_eV_per_atom": -0.798, "energy_above_hull_meV_per_atom": 70, "cohesive_energy_eV_per_atom": 3.07, "band_gap_eV": 0.0, "states_at_fermi_level_per_eV_per_atom": 0.23, "unenhanced_sommerfeld_coefficient_mJ_per_K2_per_mol_of_atoms": 0.55, "density_g_per_cm3": 5.11, "volume_Å3_per_atom": 31.1, "magnetic_order": "ferromagnetic", "kind_of_order_is_decided_in_this_method": false, "net_moment_μB_per_formula_unit": 2.74, "formation_energy_with_spin_orbit_eV_per_atom": -0.799, "band_gap_with_spin_orbit_eV": 0.0, "states_at_fermi_level_with_spin_orbit_per_eV_per_atom": 0.26, "dimensions_of_bonding": 3, "is_polar": false, "nearest_neighbours_Å": {"Li–Te": 2.68, "Cr–Te": 2.73, "Cs–Te": 3.76}, "neighbours": {"Cs": "8 Te at 3.76 to 4.20 Å and 2 Cs at 4.05 Å", "Li": "4 Te (1 at 2.68, 2 at 2.74 and 1 at 2.81 Å), 2 Li at 2.96 Å and 2 Cr at 3.32 Å [LiTe₄ tetrahedron, angles 95 to 116°]", "Cr": "6 Te (1 at 2.73, 3 at 2.74 and 2 at 2.76 Å) and 2 Li at 3.32 Å [CrTe₆ octahedron, angles 84 to 104°]", "Te1": "3 Cr (1 at 2.73 and 2 at 2.74 Å) and 2 Cs at 3.76 Å", "Te2": "3 Li (2 at 2.74 and 1 at 2.81 Å), 1 Cr at 2.74 Å and 3 Cs (2 at 3.86 and 1 at 4.20 Å)", "Te3": "1 Li at 2.68 Å, 2 Cr at 2.76 Å and 3 Cs (2 at 3.83 and 1 at 4.13 Å)"}, "shortest_distances_of_other_pairs_Å": {"Cr–Cr": 3.99}, "lowest_mixture_of_other_formulas": [{"formula": "CsCr3Te5", "space_group": "C2/m", "share_of_atoms": 0.5, "formation_energy_eV_per_atom": -0.646, "structure_is_by_analogy": true}, {"formula": "Li2Te", "space_group": "Fm-3m", "share_of_atoms": 0.25, "formation_energy_eV_per_atom": -1.178, "structure_is_from": "the Materials Project"}, {"formula": "Cs2Te3", "space_group": "Cmc2_1", "share_of_atoms": 0.139, "formation_energy_eV_per_atom": -0.924, "structure_is_from": "the Materials Project"}, {"formula": "Cs2Te2", "space_group": "Pbam", "share_of_atoms": 0.111, "formation_energy_eV_per_atom": -1.103, "structure_is_from": "the Materials Project"}], "energy_above_that_mixture_meV_per_atom": 70}, "notes_on_the_results": {"notes": ["Through its 4 Te, Li shares edges with 2 Li and 2 Cr, and corners with 2 Li (Li–Te–Li 95°) and 1 Cr. Through its 6 Te, Cr shares edges with 2 Li and 4 Cr, and a corner with 1 Li. That count leaves out Cs.", "The formation energy is relative to bcc Cs, bcc Li, antiferromagnetic bcc Cr and trigonal Te.", "The magnetic order is undecided, since the lowest states are too close to rank with confidence.", "Its electrons could fill whole bands, but these overlap the next by at least 1.25 eV."], "on_the_method": {"known_error": "On compounds with a large volume per atom in our tests, it missed measured formation enthalpies by 0.06 eV per atom and volumes by 1.7% on average. Its competing phases and elements may have used any of our builds. Put on one zero, their energies agreed within 0.13 meV per atom in nine of ten, but about one magnetic run in fifty ended in another state."}}, "run_times": {"relaxation_and_ground_state": ["The learned potential PET-OMat, first guess at the structure, which DFT may not use (12 atoms): 8 s on 4 vCPUs (AMD EPYC).", "r²SCAN+rVV10 single point (12 atoms, 32 k-points, spin-polarised): 49 s on 4 vCPUs (Intel Xeon).", "r²SCAN+rVV10 single point, 17 runs (spin-polarised): from 10 s (12 atoms, 120 k-points, light settings) to 92 s (48 atoms, 36 k-points, light settings) on 16 vCPUs, summing to 9.0 min.", "r²SCAN+rVV10 relaxation (12 atoms, 120 k-points, spin-polarised, 6 steps): 69 s on 16 vCPUs (Intel Xeon).", "r²SCAN+rVV10 single point with band energies (12 atoms, 240 k-points, bands at 184 k-points, spin-polarised): 68 s on 16 vCPUs (Intel Xeon).", "r²SCAN+rVV10 single point with density of states (12 atoms, 63 k-points, 504-point k-mesh for the density of states, spin-polarised): 33 s on 16 vCPUs (Intel Xeon).", "r²SCAN+rVV10+SOC single point with density of states (12 atoms, 63 k-points, 504-point k-mesh for the density of states): 2.3 min on 16 vCPUs (Intel Xeon).", "Together these used 3.8 vCPU-hours."]}}